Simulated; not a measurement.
{"formula": "ZnIn3AsTe4", "space_group": "P1", "property": "piezoelectric response", "method": {"name": "r²SCAN+rVV10, from the Berry phases and stresses of strained cells, the Born charges and the vibrations at Γ, at 0 K, with the response to a field in r²SCAN", "program": "dft", "known_error": "In our tests of r²SCAN on three crystals like wurtzite, d₃₃ was 2 to 20% from the measured one, and a soft crystal's coefficients, or those whose electrons' and atoms' parts largely cancel, can be much further off."}, "notes": ["The coefficients are the independent ones of one domain, in Voigt's notation, with x along a and y in the plane of a and b. e is for a held strain, and d for a free crystal. Both change sign in the inverted crystal.", "The values leave out spin–orbit coupling.", "The remaining notes are on the crystal's structure and ground state.", "Without spin–orbit coupling, a narrow gap in r²SCAN+rVV10 of a compound of Sb, Te, Hg or Tl can be too wide as well as too narrow.", "With spin–orbit coupling a gap in r²SCAN+rVV10 is usually too narrow, so it needn't be nearer the real one than the gap without."], "caution": "Some of these results are doubtful; see the notes after them.", "structure": {"cell": {"a": 6.144, "b": 7.514, "c": 7.537, "alpha": 80.52, "beta": 65.92, "gamma": 65.89}, "sites": [["Zn", "1a", 0, 0, 0], ["In", "1a", 0.2187, 0.3897, 0.1859], ["In", "1a", 0.6089, 0.192, 0.6133], ["In", "1a", 0.7928, 0.5871, 0.8097], ["As", "1a", 0.6764, 0.2766, 0.9063], ["Te", "1a", 0.085, 0.062, 0.2972], ["Te", "1a", 0.2682, 0.5254, 0.493], ["Te", "1a", 0.4283, 0.8893, 0.685], ["Te", "1a", 0.8185, 0.7157, 0.127]], "relaxed_in": "r²SCAN+rVV10", "starting_structure": "a guess, made by putting other elements into another crystal's structure, and relaxing or resizing it with learned potentials"}, "values": {"largest_longitudinal_e_C_per_m2": 0.18, "largest_longitudinal_d_pC_per_N": 3.1, "largest_shear_d_pC_per_N": 4.9, "size_of_hydrostatic_d_pC_per_N": 1.2, "largest_longitudinal_g_mV_m_per_N": 28.7, "largest_thickness_coupling_k2_percent": 0.4, "largest_shear_thickness_coupling_k2_percent": 0.5, "largest_clamped_film_e31f_C_per_m2": 0.12, "largest_harvesting_figure_GPa": 0.13, "e_C_per_m2": {"e11": 0.0, "e12": -0.07, "e13": 0.09, "e14": 0.06, "e15": 0.03, "e16": -0.02, "e21": -0.03, "e22": -0.03, "e23": -0.04, "e24": 0.0, "e25": 0.07, "e26": -0.08, "e31": 0.04, "e32": 0.03, "e33": -0.01, "e34": -0.03, "e35": 0.06, "e36": 0.07}, "d_pC_per_N": {"d11": -0.1, "d12": -1.2, "d13": 1.7, "d14": 2.5, "d15": 1.3, "d16": -0.9, "d21": -0.2, "d22": -0.2, "d23": -0.5, "d24": 0.5, "d25": 2.8, "d26": -2.9, "d31": 1.0, "d32": -0.1, "d33": -0.3, "d34": -1.7, "d35": 2.3, "d36": 2.7}}, "ground_state": {"method": "r²SCAN+rVV10", "program": "dft", "energy_above_hull_meV_per_atom": 1, "magnetic_order": "none"}, "notes_on_the_results": {"notes": ["Elastic constants, with the atoms free and no field: C₁₁ = 49.5, C₁₂ = 27.6, C₁₃ = 26.1, C₂₂ = 62.9, C₂₃ = 17.5, C₃₃ = 60.2, C₄₄ = 16.4, C₅₅ = 26.3 and C₆₆ = 27.3 GPa, among others.", "The longitudinal e is largest in size along (x, y, z) = (−0.58, −0.73, 0.36), at +0.18 C/m². Of that, −0.57 comes from the electrons with the atoms held, and +0.75 from the atoms' shifts.", "A plate's most nearly longitudinal thickness vibration has a coupling k² of up to 0.4%, with the plate's normal along (x, y, z) = (−0.58, −0.71, 0.40). Along it, the static permittivity with the cell held is 12.3, and the stiffness against stretching is 70 GPa. A shear thickness vibration's k² is up to 0.5%, with the normal along (x, y, z) = (−0.66, −0.21, 0.72). Its motion is along (x, y, z) = (0.15, 0.93, 0.34), with an e of 0.12 C/m² in size and a stiffness at zero field of 25.4 GPa. The static permittivity along that normal is 12.4.", "In a film that its substrate holds in the plane, the transverse coefficient e₃₁,f, which is the charge on its faces for a stretch in the plane, is up to 0.12 C/m² in size, with the film's normal along (x, y, z) = (0.07, −0.34, 0.94). With that normal, e₃₁,f is +0.12 C/m² for a stretch along (x, y, z) = (0.76, 0.62, 0.17), against −0.09 for one across that. Of the +0.12, −0.52 comes from the electrons with the atoms held, and +0.64 from the atoms' shifts. The harvesting figure e₃₁,f²/ε is up to 0.13 GPa, with the normal along (x, y, z) = (−0.99, 0.04, 0.15), where the film's relative permittivity is 12.2.", "In size, the largest longitudinal d is 3.1 pC/N, along (x, y, z) = (−0.61, −0.70, 0.38). The largest voltage coefficient g of a plate with electrodes on its faces, which is d over the free crystal's permittivity, both along its normal, is 28.7 mV m/N, along (x, y, z) = (−0.61, −0.70, 0.38). The largest shear coefficient of any cut is 4.9 pC/N in size, with the field along (x, y, z) = (−0.65, −0.18, 0.73), and the shear in a plane that contains the field. The hydrostatic coefficient, which is the polarisation that an equal pressure on all sides gives, is 1.2 pC/N in size.", "The electrons' and the atoms' parts largely cancel, so e and the figures that follow from it are rough.", "A run warned that its k-mesh is coarse for the Berry phase, since the states at two neighbouring points overlap by only 0.75. So e and the figures that follow from it may be off, by an amount that we haven't tested."]}, "run_times": {"this_property": ["r²SCAN+rVV10 finite-difference Γ-point phonons with their ground state (9 atoms, 80 k-points): 7.0 min on 16 vCPUs (Intel Xeon).", "r²SCAN DFPT permittivity and Born charges with their ground state (9 atoms, 80 k-points, 252-point k-mesh for the density and further k-points of its own for the field's response): 7.3 min on 16 vCPUs (Intel Xeon).", "r²SCAN+rVV10 single point with Berry-phase polarisation, 13 runs (9 atoms, 150 k-points): 32 to 77 s each on 16 vCPUs (Intel Xeon), summing to 9.8 min.", "Together these used 6.4 vCPU-hours."]}}